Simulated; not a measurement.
{"formula": "LiCrSi2O6", "space_group": "C2/c", "property": "refractive index and optical absorption", "method": {"name": "r²SCAN+U by independent particles, moved to HSE06's gap, without excitons, local fields, phonons or spin–orbit coupling", "program": "dft", "known_error": "We have no test on magnets, and in our tests on 54 other crystals with direct gaps over 1.2 eV, it missed the refractive index measured below the gap by 3% on average."}, "notes": ["In a magnet one shift for all transitions is crude, and those within an ion's own shell, which colour many such crystals, are missing.", "The onsets share the error of HSE06's gap. In our tests on 44 magnetic insulators of 3d metals, HSE06 missed the measured gap, mostly an edge of absorption, by 0.7 eV on average, and was usually too wide.", "Coordinates of k are in the reciprocal axes of the conventional cell.", "The remaining notes are on the crystal's structure and ground state.", "In our tests on oxides, the gap in r²SCAN with a U missed measured ones by 0.5 eV on average, and was about as often too wide as too narrow.", "r²SCAN+U can choose the wrong magnetic order, or give one to a crystal that really has none."], "caution": "The crystal's structure or ground state is in some doubt; see the notes after the results.", "values": {"refractive_index_at_long_wavelengths": 1.73, "electronic_permittivity": 2.99, "refractive_index_at_589_nm": 1.75, "birefringence_at_long_wavelengths": 0.007, "birefringence_at_589_nm": 0.008, "abbe_number": 54, "onset_of_direct_absorption_at_1_per_μm_eV": 5.39, "onset_above_band_gap_eV": 0.08, "onset_of_direct_absorption_at_10_per_μm_eV": 6.45, "direct_absorption_at_589_nm_per_μm": 0, "efficiency_of_an_ideal_solar_cell_0.5_μm_thick_by_direct_absorption_percent": 0.0}, "structure": {"cell": {"a": 9.579, "b": 8.604, "c": 5.282, "beta": 110.29}, "sites": [["Li", "4e", 0, 0.242, 0.25], ["Cr", "4e", 0, 0.5914, 0.25], ["Si", "8f", 0.2008, 0.0916, 0.7365], ["O", "8f", 0.1161, 0.4143, 0.1477], ["O", "8f", 0.1305, 0.2614, 0.6694], ["O", "8f", 0.1425, -0.0022, 0.4515]], "relaxed_in": "r²SCAN+U (U = 1 eV on Cr)", "starting_structure": "a calculated one from the Materials Project"}, "ground_state": {"method": "r²SCAN+U", "program": "dft", "energy_above_hull_meV_per_atom": 0, "magnetic_order": "antiferromagnetic", "kind_of_order_is_decided_in_this_method": false}, "notes_on_the_results": {"notes": ["Every transition is moved up by 1.60 eV, which makes the least direct gap 5.32 eV, as in HSE06. That is also its band gap, to within 0.02 eV.", "The transition across r²SCAN+U's least direct gap, at a point near k = (0.03, 0, 0.41), is weak: its Kane energy 2|p|²/m is 0.03 eV, as a mean over polarisations. The first transition at that point whose mean Kane energy is 1 eV or more lies 2.50 eV higher.", "Some polarisation reaches 1 per μm at 5.33 eV, and at 5.48 eV all of them do, a spread of 0.16 eV. The first polarisation lies at 5° from a and the last along b, 90° apart.", "Up to 12 eV, the mean ε₂, smoothed, has peaks of 0.35 at 5.7 eV, 1.5 at 6.6 eV, 2.6 at 8.0 eV and 2.0 at 9.9 eV.", "The remaining notes are on the crystal's structure and ground state.", "The magnetic order is undecided, since the lowest states are too close to rank with confidence.", "The gap depends on the order: in r²SCAN+U and on the same k-points, another state, with a net moment of 3.0 μB per formula unit, has a gap that is 0.30 eV narrower."]}, "run_times": {"this_property": ["HSE06 single point with band energies (20 atoms, 30 k-points, bands at 6 k-points, spin-polarised): 47 s on 16 vCPUs (AMD EPYC).", "r²SCAN+U single point with independent-particle optics, 2 runs (20 atoms, 196 k-points, spin-polarised): 34 s (1 k-point for the optics, 42 empty bands) and 7.7 min (60 empty bands) on 16 vCPUs (AMD EPYC).", "Together these used 2.4 vCPU-hours."]}}